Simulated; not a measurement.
{"formula": "LiNb2B6", "space_group": "P6/mmm", "property": "electric field gradients and quadrupole couplings", "method": {"name": "r²SCAN", "program": "dft", "known_error": "In our tests on 74 crystals, 83 quadrupole couplings of various elements lay typically 10% from the measured ones, and within 25% four times in five, though small ones can be far off."}, "notes": ["The gradients are for atoms at rest. Vzz is the tensor's principal value of largest size. A coupling is the size of eQVzz/h, for the isotope's tabulated quadrupole moment Q (Stone, IAEA, INDC(NDS)-0833, 2021)."], "caution": "Some of these results are doubtful; see the notes after them.", "values": {"sites": {"Li": {"Vzz_1e21_V_per_m2": 0.01}, "Nb": {"Vzz_1e21_V_per_m2": 5.45, "asymmetry": 0.0, "isotope": "93Nb", "quadrupole_coupling_size_MHz": 42.2, "highest_NQR_line_MHz": 7.03}, "B": {"Vzz_1e21_V_per_m2": 0.63, "asymmetry": 0.34, "Vzz_axis": "along c", "isotope": "11B", "quadrupole_coupling_size_MHz": 0.614, "highest_NQR_line_MHz": 0.313}}}, "structure": {"cell": {"a": 5.29, "c": 3.316}, "sites": [["Li", "1a", 0, 0, 0], ["Nb", "2c", "1/3", "2/3", 0], ["B", "6k", 0.33, 0, 0.5]], "relaxed_in": "r²SCAN", "starting_structure": "a calculated one from the Alexandria database"}, "ground_state": {"method": "r²SCAN", "program": "dft", "energy_above_hull_meV_per_atom": 0, "magnetic_order": "none"}, "notes_on_the_results": {"notes": ["By Löwdin's projections, B's p orbital along the axis of Vzz holds 0.88 electrons, and the two across it 0.87 each on average. These counts move charge from anions to cations, so they compare only between sites with like neighbours, and to about 0.03 electron. In our tests an imbalance of under 0.2 electron followed the gradient poorly.", "At Li and Nb, a coarser mesh of k-points may change the gradient by up to a quarter, or by 0.04 × 10²¹ V/m² where it is small.", "At Li the asymmetry comes out as 0.00, and 7Li's coupling and highest NQR line as 0.01 and 0.005 MHz. Only Vzz is given as a value, and it shows only that the gradient is near zero, since in a metal so small a one may be mostly the k-mesh's noise."]}, "run_times": {"this_property": ["r²SCAN single point with electric field gradients (9 atoms, 6,400 k-points): 8 s on 16 vCPUs (Intel Xeon).", "r²SCAN single point with electric field gradients (9 atoms, 2,736 k-points): 13 s on 4 vCPUs (Intel Xeon).", "r²SCAN single point (9 atoms, 1,500 k-points): 7 s on 4 vCPUs (Intel Xeon).", "Together these used 3.5 vCPU-minutes."]}}